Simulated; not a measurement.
{"formula": "Sr4ZnN", "space_group": "C2/m", "property": "electric field gradients and quadrupole couplings", "method": {"name": "r²SCAN+rVV10", "program": "dft", "known_error": "In our tests on 74 crystals, 83 quadrupole couplings of various elements lay typically 10% from the measured ones, and within 25% four times in five, though small ones can be far off."}, "notes": ["The gradients are for atoms at rest. Vzz is the tensor's principal value of largest size. A coupling is the size of eQVzz/h, for the isotope's tabulated quadrupole moment Q (Stone, IAEA, INDC(NDS)-0833, 2021). A site's number counts its element's sites in the structure's order."], "caution": "Some of these results are doubtful; see the notes after them.", "structure": {"cell": {"a": 15.296, "b": 5.259, "c": 11.7, "beta": 116.13}, "sites": [["Sr", "4i", 0.0794, 0, 0.4348], ["Sr", "4i", 0.1088, 0, 0.9151], ["Sr", "4i", 0.2871, 0, 0.7575], ["Sr", "4i", 0.3962, 0, 0.3025], ["Zn", "4i", 0.2904, 0, 0.4853], ["N", "4i", 0.104, 0, 0.7022]], "relaxed_in": "r²SCAN+rVV10", "starting_structure": "a calculated one from the Alexandria database"}, "values": {"sites": {"Sr1": {"Vzz_1e21_V_per_m2": -9.68, "asymmetry": 0.09, "isotope": "87Sr", "quadrupole_coupling_size_MHz": 71.4, "highest_NQR_line_MHz": 11.9}, "Sr2": {"Vzz_1e21_V_per_m2": -11.3, "asymmetry": 0.19, "isotope": "87Sr", "quadrupole_coupling_size_MHz": 83.1, "highest_NQR_line_MHz": 13.8}, "Sr3": {"Vzz_1e21_V_per_m2": -7.91, "asymmetry": 0.18, "isotope": "87Sr", "quadrupole_coupling_size_MHz": 58.3, "highest_NQR_line_MHz": 9.69}, "Sr4": {"Vzz_1e21_V_per_m2": -19.7, "asymmetry": 0.12, "isotope": "87Sr", "quadrupole_coupling_size_MHz": 145, "highest_NQR_line_MHz": 24.1}, "Zn": {"Vzz_1e21_V_per_m2": -4.87, "asymmetry": 0.27, "isotope": "67Zn", "quadrupole_coupling_size_MHz": 14.4, "highest_NQR_line_MHz": 4.25}, "N": {"Vzz_1e21_V_per_m2": 0.86, "asymmetry": 0.58, "Vzz_axis": "towards a neighbouring Sr", "isotope": "14N", "quadrupole_coupling_size_MHz": 0.423, "highest_NQR_line_MHz": 0.378}}}, "ground_state": {"method": "r²SCAN+rVV10", "program": "dft", "energy_above_hull_meV_per_atom": 101, "magnetic_order": "none"}, "notes_on_the_results": {"notes": ["By Löwdin's projections, N's p orbital along the axis of Vzz holds 1.39 electrons, and the two across it 1.42 each on average. These counts move charge from anions to cations, so they compare only between sites with like neighbours, and to about 0.03 electron. In our tests an imbalance of under 0.2 electron followed the gradient poorly.", "At Sr1, Sr2, Sr3, Sr4 and Zn, a coarser mesh of k-points may change the gradient by up to a quarter, or by 0.04 × 10²¹ V/m² where it is small."]}, "run_times": {"this_property": ["r²SCAN+rVV10 single point with electric field gradients, 2 runs (12 atoms): 12 s (240 k-points) and 29 s (480 k-points) on 16 vCPUs.", "r²SCAN+rVV10 single point (12 atoms, 240 k-points): 22 s on 16 vCPUs (AMD EPYC).", "Together these used 17 vCPU-minutes."]}}